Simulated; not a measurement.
{"formula": "ScAuSn", "space_group": "F-43m", "property": "quasiparticle band gap", "method": {"name": "G₀W₀ from HSE06, without phonons or spin–orbit coupling, but for the values that name the coupling", "program": "dft", "known_error": "In our tests on six crystals whose gaps in r²SCAN are too narrow to start from, G₀W₀ from HSE06 without spin–orbit coupling was 0.1 to 0.5 eV wider than the measured gap."}, "notes": ["G₀W₀ from r²SCAN falls short by 0.4 eV in AgI, 0.5 in ZnO and, at worst, 1.35 in CdF₂.", "For the gap with spin–orbit coupling, each band edge is moved as the coupling moves it in r²SCAN.", "The DFT code gives the quasiparticle levels, and our own scripts extrapolate them in plane waves and k-points and interpolate them onto a denser mesh of k-points.", "Coordinates of k are in the reciprocal axes of the conventional cell."], "structure": {"cell": {"a": 6.464}, "sites": [["Sc", "4a", 0, 0, 0], ["Au", "4c", 0.25, 0.25, 0.25], ["Sn", "4b", 0.5, 0.5, 0.5]], "relaxed_in": "r²SCAN", "starting_structure": "a measured one from the Crystallography Open Database"}, "values": {"band_gap_eV": 0.3, "gap_type": "indirect", "valence_top_at": "Γ", "conduction_bottom_at": "X", "least_direct_gap_eV": 1.67, "least_direct_gap_at": "near k = (0.22, 0.1, 0)", "numerical_error_eV": 0.06, "quasiparticle_weight_at_valence_top": 0.76, "quasiparticle_weight_at_conduction_bottom": 0.77, "gap_between_the_same_states_in_HSE06_eV": 0.31, "gap_between_the_same_states_with_bare_exchange_eV": 3.0, "band_gap_with_spin_orbit_eV": 0.17, "least_direct_gap_with_spin_orbit_eV": 1.56}, "ground_state": {"method": "r²SCAN", "program": "dft", "energy_above_hull_meV_per_atom": 0, "band_gap_eV": 0.23, "band_gap_with_spin_orbit_eV": 0.09, "magnetic_order": "none"}, "notes_on_the_results": {"notes": ["On 216 k-points, with the screening and the empty bands cut off at 100 eV, G₀W₀'s gap is an unconverged 0.30 eV. Extrapolating the mesh, from 64 and 216 points, changes that by +0.01 eV. Extrapolating the basis, by runs with harder PAW files and cutoffs of up to 600 eV on a coarser mesh, changes it by −0.01 eV. The numerical error is about ±0.06 eV, mostly from the basis."]}, "run_times": {"this_property": ["G₀W₀@HSE06 quasiparticle energies with their ground state, 3 runs (3 atoms, 175 bands, 100 eV screening cutoff): from 7 s (2×2×2 k-mesh) to 54 s (6×6×6 k-mesh) on 4 vCPUs (AMD EPYC), summing to 84 s.", "G₀W₀@HSE06 quasiparticle energies with their ground state, 3 runs (3 atoms, 2×2×2 k-mesh): from 8 s (669 bands, 260 eV screening cutoff) to 33 s (2,279 bands, 600 eV screening cutoff) on 16 vCPUs (AMD EPYC), summing to 56 s.", "r²SCAN single point with band energies, 2 runs (3 atoms, 7×7×7 k-mesh): 5 s (bands at 13 k-points) and 5 s (bands at 2 k-points) on 4 vCPUs (AMD EPYC).", "r²SCAN+SOC single point with band energies (3 atoms, 6×6×6 k-mesh, with a search for the band edges over many further k-points): 7 s on 4 vCPUs (AMD EPYC).", "Together these used 22 vCPU-minutes."]}}